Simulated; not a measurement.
{"material": "amorphous Ge₂₉In₁₄Se₄₀Te₁₇", "nominal_atomic_percent": {"Ge": 29.0, "In": 14.0, "Se": 40.0, "Te": 17.0}, "how_its_cells_were_made": "A learned potential (a NEP) cooled 6 melts of about 100 atoms (starting temperature 1200 K) at 0.7 K/ps, under 0.3 GPa, and another, PET-MAD, annealed them. VASP, in r²SCAN+rVV10 without spin, then relaxed each glass's atoms and volume at 0 K. The melts were cooled under a load, which was chosen to bring six trial glasses near their measured densities. So fast a quench leaves more disorder than a real glass has, and the composition may really crystallise or unmix.", "cells": 6, "density": {"method": "The volume that VASP's r²SCAN+rVV10 gave after the learned potential's quench.", "known_error": "It was about 4% under the measured density in 32 chalcogenide glasses and films.", "g_per_cm3": 5.13}, "thermal_conductivity": {"method": "Calculated by the harmonic theory of Allen and Feldman, in r²SCAN+rVV10 without spin, by our plane-wave PAW DFT code. That relaxed each cell's atoms again at its volume, to 0.003 eV/Å, and found its force constants by perturbation theory, at 300 eV and Γ. They were interpolated to 4×4×4 wavevectors, with the long-ranged forces of the Born charges. Those forces are left out in cell 1, and the levels there are smeared by 0.05 eV. A mode's diffusivity sums its couplings to the others by the heat flux, and we gave that sum's delta function a Gaussian's standard deviation of 0.37 to 0.39 meV, which is four spacings of the lower half of the modes. The modes have Bose–Einstein statistics, and the structure is frozen at every temperature. Anharmonicity, the long free paths of sound waves, any electrons' heat and a film's interfaces are left out.", "known_error": "It usually reads low, and it failed its check on changes. For about 35 chalcogenide glasses and films at room temperature, it gave a median of about 0.75 of the measured value, and 0.6 to 1.15 for eight in ten. Most bulk selenides read about 0.7, as did Ge₂Sb₂Te₅, the best-measured film, while one laboratory's films and two Te-rich glasses mostly read high. It followed the changes among bulk Ge–Ga–Se glasses, but among like tellurides it did worse than assuming none. Other temperatures are unchecked, and many such glasses soften or crystallise below 600 K.", "numerical_tests": "In tests on about ten chalcogenide cells, another k-point moved the value at 300 K by up to 4%, and the recommended 500 eV by about 1% at most. Leaving out the Born charges' forces lowered it by 2 to 6%. VASP's force constants, with our own sum, gave 7% more in one cell. Twice the atoms moved GeSe₂'s by −1 ± 3%.", "at_300_k_w_per_m_k": 0.17, "its_standard_error_over_the_cells": 0.002, "by_cell_at_300_k_w_per_m_k": {"1": 0.175, "2": 0.171, "3": 0.169, "4": 0.164, "5": 0.163, "6": 0.179}, "thermal_diffusivity_at_300_k_mm2_per_s": 0.125, "by_temperature_w_per_m_k": {"100 K": 0.153, "150 K": 0.163, "200 K": 0.167, "250 K": 0.169, "300 K": 0.17, "400 K": 0.171, "500 K": 0.172, "600 K": 0.172}, "notes_on_the_results": {"cautions": ["Cell 1: Its response to a field was very uneven, or off by over 10% by the program's estimate, so it was run again without the field."]}}, "minimum_thermal_conductivity": {"method": "Cahill and Pohl's formula, for comparison, with the speeds of sound from Voigt's averages of VASP's r²SCAN+rVV10 elastic constants. For those a learned potential proposed how the ions follow a strain.", "known_error": "It reads high. For about 35 chalcogenides, the value at 300 K was a median 1.3 times the measured one, and 1.1 to 2.1 for eight in ten. Such cells' Young's moduli average about 14% under the measured ones, so the speeds are probably a little low.", "longitudinal_and_transverse_speeds_km_per_s": [2.58, 1.43], "at_300_k_w_per_m_k": 0.31, "at_high_temperature_w_per_m_k": 0.32}, "thermodynamics": {"method": "Our harmonic sums over the same r²SCAN+rVV10 modes of our DFT code, at constant volume.", "known_error": "They weren't checked against measurements. They leave out anharmonicity, expansion, the glass transition and the configurational entropy.", "heat_capacity_j_per_g_k": {"100 K": 0.204, "150 K": 0.237, "200 K": 0.253, "250 K": 0.26, "300 K": 0.265, "400 K": 0.27, "500 K": 0.272, "600 K": 0.273}, "vibrational_entropy_at_300_k_j_per_k_and_mole_of_atoms": 42.8, "zero_point_energy_mev_per_atom": 23.8}, "vibrations": {"method": "Our sums over the same harmonic r²SCAN+rVV10 modes and Allen–Feldman diffusivities of our DFT code, with the cells pooled. A participation ratio is 1 where all atoms share a mode's energy equally.", "known_error": "They weren't checked against measurements. In four cells of various glasses, VASP's wavenumbers agreed within about 5 cm⁻¹ (root mean square). So small a cell describes the lowest band poorly, and overstates a localised mode's participation ratio.", "columns": ["per cent of the modes", "their mean diffusivity in mm²/s", "per cent of the conductivity at 300 K", "their mean participation ratio at Γ", "per cent of the infrared intensity at Γ, by the Born charges of cells 2, 3, 4, 5 and 6"], "by_wavenumber_per_cm": {"0 to 20": [1.7, 0.592, 8.5, 0.3, 0.4], "20 to 40": [8.3, 0.308, 21.2, 0.44, 1.6], "40 to 60": [12.2, 0.219, 22.2, 0.46, 3.8], "60 to 80": [12.0, 0.17, 16.9, 0.46, 5.0], "80 to 100": [10.0, 0.124, 10.2, 0.41, 6.5], "100 to 120": [7.5, 0.084, 5.2, 0.33, 6.0], "120 to 140": [6.7, 0.065, 3.5, 0.24, 8.9], "140 to 160": [7.2, 0.061, 3.5, 0.25, 11.8], "160 to 180": [7.7, 0.052, 3.2, 0.23, 13.9], "180 to 200": [7.2, 0.048, 2.7, 0.21, 12.2], "200 to 220": [6.1, 0.037, 1.7, 0.15, 10.1], "220 to 240": [4.2, 0.022, 0.7, 0.09, 6.1], "240 to 260": [3.3, 0.012, 0.3, 0.07, 5.2], "260 to 280": [2.7, 0.009, 0.2, 0.06, 3.8], "280 to 300": [2.2, 0.007, 0.1, 0.04, 3.1], "300 to 320": [0.8, 0.005, 0.0, 0.03, 1.5]}}, "dielectric_response": {"method": "Perturbation theory in r²SCAN+rVV10 by our DFT code, on one shifted k-point, with the ions' part from the harmonic modes at Γ. One soft mode can dominate that part in a cell, so these are medians over cells 2, 3, 4, 5 and 6.", "known_error": "These weren't checked against measurements, and defect levels in a quenched cell's gap can inflate them. In 99 chalcogenide cells the electronic constant was a median 6% above that of a method in VASP, and the static one 9%. In cells 2, 3, 4, 5 and 6, the program warned that the k-points may be too few for this response.", "electronic_dielectric_constant": 10.9, "static_dielectric_constant": 21.7, "mean_born_charges_e": {"Ge": 2.17, "In": 3.08, "Se": -2.07, "Te": -1.4}}, "run_times": ["r²SCAN+rVV10 relaxation, perturbation theory with a field and Allen–Feldman sums in our DFT code, 6 runs (100 atoms): 1,000 to 1,157 s each on 16 vCPUs (AMD EPYC).", "r²SCAN+rVV10 relaxation, perturbation theory and Allen–Feldman sums in our DFT code (100 atoms): 891 s on 16 vCPUs (AMD EPYC)."]}